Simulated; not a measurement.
{"formula": "NaNdGa4S8", "space_group": "Fddd", "property": "band gap", "method": {"name": "HSE06, without phonons or spin–orbit coupling", "program": "our DFT code", "known_error": "In our tests on six semiconductors with 4f electrons in the core, HSE06's gap was narrower than the measured one, mostly an edge of absorption, by 0.35 eV on average and by up to 0.6."}, "notes": ["Real 4f levels can lie within the gap, and absorb light below it.", "The remaining notes are on the crystal's structure and ground state.", "Nd is calculated as trivalent, with its 4f electrons held in the core, so their moment and levels are left out. Its PAW file is pslibrary's, regenerated with an added f projector that was set by agreement with VASP."], "values": {"band_gap_eV": 3.12, "gap_type": "direct", "valence_top_at": "Γ", "conduction_bottom_at": "Γ", "least_direct_gap_eV": 3.12}, "structure": {"origin_choice": 2, "cell": {"a": 12.186, "b": 20.318, "c": 20.252}, "sites": [["Na", "16f", 0.125, 0.3716, 0.125], ["Nd", "8a", 0.125, 0.125, 0.125], ["Nd", "8b", 0.125, 0.125, 0.625], ["Ga", "32h", 0.086, 0.2505, 0.3046], ["Ga", "32h", 0.1245, 0.2526, 0.7611], ["S", "32h", 0.0025, 0.2539, 0.4062], ["S", "32h", 0.0039, 0.0846, 0.0022], ["S", "32h", 0.0053, 0.0842, 0.5027], ["S", "32h", 0.0154, -0.0001, 0.669]], "relaxed_in": "r²SCAN", "starting_structure": "a measured one from the Crystallography Open Database"}, "ground_state": {"method": "r²SCAN", "program": "our DFT code", "energy_above_hull_meV_per_atom": 0, "band_gap_eV": 2.43, "magnetic_order_without_4f_moments": "none"}, "run_times": {"this_property": ["Our DFT code, HSE06 single point with band energies (56 atoms, 4 k-points, bands at 3 k-points): 5.8 min on 32 vCPUs (AMD EPYC)."]}}